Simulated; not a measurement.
{"material": "Fm-3m Ag(111) on R-3c InF₃(0001)", "family": "metals on semiconductors and insulators", "design": {"substrate": "InF3", "film": "Ag", "fit": 1}, "method": "One abrupt interface between two stoichiometric slabs in vacuum, at 0 K, with the film strained to the substrate. Indices are on the axes of each space group's standard setting. Each crystal was relaxed beforehand in r²SCAN+rVV10 in VASP. The learned potential PET-MAD ranked its faces and endings, and with D3 chose the arrangement, and but for magnetic metals and some other magnets set the film's thinning and inner displacements and each slab's far face, which DFT holds as they are. r²SCAN+rVV10 in our DFT code (PAW, 480 eV, dipole correction) relaxed up to 6 Å on each side of the interface, and the same atoms of each slab alone, for up to three pairs of endings. The values are those of the pair with the highest work of separation less the cost of its two cuts, which is the potential's less what the bare slabs gain in DFT. Band edges are those of the unstrained bulk crystals in HSE06, plus any spin–orbit shift from r²SCAN in VASP, lined up by the atoms' potentials in each slab's middle, and followed to the interface along any field there.", "check_against_measurements": {"summary": "The barriers were compared with published measurements on 249 pairs, whatever face was measured and with a pair's two barriers related by its measured gap, and were 0.45 eV off for electrons and 0.53 for holes (root mean square), with the largest misses on wide gaps. Their differences between two substrates under one metal beat predicting none, though for electrons only narrowly without the gaps of over 5 eV, but those between two metals on one substrate didn't: they were 0.44 eV off against 0.38, though 70% of those measured at 0.2 eV or more had the right sign. The works were compared with those of 62 pairs, mostly from liquid drops on ceramics or glass and then raised by 28% (the median by which the solid metals' calculated surface energies exceed their liquids' measured surface tensions), and were 0.76 J/m² too high on average, most of all on nitrides, SiC and diamond, and their differences were worse than predicting none (1.04 against 0.54 J/m²). The dipole is unchecked. Where two metals' barriers were calculated to differ by 0.65 eV or more, the measured difference was typically a third of that, so a ranking of metals is the calculation's, and may not hold in real contacts. The 25 electron barriers that were calculated at 0.6 eV or less, with 1.5 eV or more for holes, were 0.5 eV too low on average. About a fifth of the library was added after this comparison: most of its magnets, ordered alloys and semimetals, every crystal of over 24 atoms, and those with Pr, Nd or a noble gas. Eleven electron barriers with those metals, seven of them Cr's, were then 0.77 eV off, or 0.43 without Cr on BN, which was 2.2 eV too low. Three more were stopped unfinished.", "properties": {"electron barrier": {"bar": "missed, with an error in a change of substrate of 0.63 eV, against a bar of 0.40 and 1.31 for predicting no change", "least_change_taken_as_resolved": "0.65 eV"}, "hole barrier": {"bar": "missed, with an error in a change of substrate of 0.80 eV, against a bar of 0.40 and 1.71 for predicting no change", "least_change_taken_as_resolved": "0.8 eV"}}, "failed": {"a barrier's change between two metals on one substrate": "an error of 0.44 eV, against a bar of 0.40 and 0.38 for predicting no change", "work of separation": "an error in a change of 1.04 J/m², against a bar of 0.45 and 0.54 for predicting no change"}}, "warnings": ["Nothing tests how far the two crystals would react in time, or whether this interface could be grown. Other faces, endings or oxygen contents can give very different values."], "caution": "Some of these results are doubtful; see the notes after them.", "substrate": {"formula": "InF3", "space_group": "R-3c", "lattice_lengths_A": [5.083, 5.083, 14.821], "face": "(0001)", "cells_in_the_ending": 2, "outer_planes_before_relaxing": "In, F₆ at 1.2 Å, In₂ at 2.5 Å", "on_the_relaxed_bare_face": "each element's outermost atom lies at a depth of 0.0 Å for F and 0.8 Å for In", "hse06_gap_eV": 6.44, "r2scan_rvv10_gap_without_spin_orbit_coupling_eV": 5.04, "spin_orbit_coupling_included": true, "bare_ionisation_energy_eV": 11.15, "bare_electron_affinity_eV": 4.71}, "film": {"formula": "Ag", "space_group": "Fm-3m", "lattice_lengths_A": [4.083, 4.083, 4.083], "face": "(111)", "cells_in_the_ending": 1, "outer_planes_before_relaxing": "Ag, Ag at 2.4 Å", "note": "The lattice lengths are the unstrained crystal's, and the bare levels the strained film's.", "bare_work_function_eV": 4.47}, "fit": "6 cells of Ag(111) on 2 of InF₃(0001), with [1-21] along [11-20], in 44.7 Å² and 94 atoms; the film is strained by +1.7% and +1.7% in the plane and −1.1% along its normal", "values": {"electron_barrier_eV": 1.42, "hole_barrier_eV": 5.02, "work_of_separation_J_per_m2": 0.59, "shortest_distance_across_A": 2.28, "interface_dipole_eV": -1.66}, "standard_errors": {}, "definitions": {"electron_barrier_eV": "The substrate's conduction edge less the Fermi level.", "hole_barrier_eV": "The Fermi level less the substrate's valence edge.", "work_of_separation_J_per_m2": "The energy to part the interface into two relaxed slabs, with the film still strained.", "shortest_distance_across_A": "The shortest distance between an atom of the substrate and one of the film.", "interface_dipole_eV": "How far joining raises the film's levels against the substrate's, from where a common vacuum level puts them."}, "search": ["the learned potential PET-MAD, with D3's dispersion, relaxed 32 placings, and has a work of separation of 0.68 J/m² for this one", "InF₃(0001) is made neutral by a partly filled outer plane, and ends, before relaxing and in 2 cells of its face, in In, F₆ at 1.2 Å, In₂ at 2.5 Å"], "other_endings": [], "bonding": "shortest distance across 2.28 Å (Ag–F, the film's atom first); contacts within 1.17 times their covalent radii and 0.7 Å of both atoms' shortest: Ag–F 4.5 per nm² at 2.28–2.29 Å, Ag–In 6.7 per nm² at 2.68–2.91 Å", "structure": {"cell_A": [[-2.541, 4.402, 0.0], [-7.624, -4.402, 0.0], [0.0, 0.0, 43.2]], "symbols": "In F F F F F F In In F F F F F F In In F F F F F F In In F F F F F F In In F F F F F F In In F F F F F F In In F F F F F F In In F F F F F F In Ag Ag Ag Ag Ag Ag Ag Ag Ag Ag Ag Ag Ag Ag Ag Ag Ag Ag Ag Ag Ag Ag Ag Ag Ag Ag Ag Ag Ag Ag", "substrate_atoms": 64, "positions_from_the_learned_potential_A": [[-4.9, -2.67, 8.02], [-5.33, 1.79, 7.25], [-2.08, 1.09, 7.11], [-4.35, -0.77, 7.43], [-6.88, -2.54, 7.27], [-7.57, -0.06, 7.01], [-2.8, 3.58, 7.12], [-2.24, -0.78, 7.96], [-8.66, -1.65, 7.86], [-3.27, -0.03, 9.66], [-6.12, 1.4, 9.63], [-3.45, 3.02, 9.51], [-8.6, -0.09, 9.36], [-0.88, 1.47, 9.52], [-5.87, -1.54, 9.55], [-5.06, -0.01, 10.74], [-0.01, 0.02, 10.78], [-1.67, 0.04, 11.98], [-1.74, 2.93, 11.98], [-4.21, 1.43, 11.98], [-6.76, 0.04, 11.98], [-4.28, -1.47, 11.98], [-6.76, -2.97, 11.98], [-2.54, 1.47, 13.22], [-7.62, 1.47, 13.22], [-3.41, 2.9, 14.45], [-3.35, 0.0, 14.45], [-8.49, -2.9, 14.45], [-5.95, -1.5, 14.45], [-8.43, 0.0, 14.45], [-5.95, 1.5, 14.45], [-5.08, 2.93, 15.69], [-7.62, -1.47, 15.69], [-9.3, -1.43, 16.92], [-6.82, -2.93, 16.92], [-1.67, -0.04, 16.92], [-4.21, -1.43, 16.92], [-4.28, 1.47, 16.92], [-6.76, -0.04, 16.92], [-10.17, 0.0, 18.16], [-5.08, 0.0, 18.16], [-0.87, 1.43, 19.39], [-3.35, 2.93, 19.39], [-8.49, 0.04, 19.39], [-5.95, 1.43, 19.39], [-5.89, -1.47, 19.39], [-3.41, 0.04, 19.39], [-2.55, 1.47, 20.56], [-7.61, 1.47, 20.63], [-6.89, -2.93, 21.64], [-7.01, -0.03, 22.0], [-1.9, 2.92, 21.95], [-4.18, 1.47, 21.89], [-1.61, 0.18, 21.91], [-4.01, -1.52, 21.79], [-7.81, -1.72, 23.03], [-4.87, 3.05, 23.04], [-7.74, -0.29, 24.62], [-8.41, -2.96, 24.54], [-5.82, -1.9, 23.75], [-3.47, 0.0, 24.22], [-5.9, 1.71, 24.3], [-3.49, 2.98, 24.56], [-5.47, -0.23, 24.83], [-5.07, -0.05, 36.19], [-5.92, 1.42, 33.86], [-6.77, -0.05, 31.54], [-5.04, -0.05, 29.3], [-5.92, 1.44, 27.03], [-7.62, -1.52, 36.19], [-8.46, -0.05, 33.86], [-1.69, 2.88, 31.54], [-7.67, -1.54, 29.23], [-8.46, -0.05, 26.85], [-7.62, 1.42, 36.19], [-5.92, -1.52, 33.86], [-6.77, -2.99, 31.54], [-7.62, 1.36, 29.28], [-5.91, -1.57, 27.11], [-2.53, 1.42, 36.19], [-3.38, 2.89, 33.86], [-4.23, 1.42, 31.54], [-2.53, 1.45, 29.15], [-3.4, 2.9, 26.79], [-2.53, 4.35, 36.19], [-0.84, 1.42, 33.86], [-1.69, -0.05, 31.54], [-2.55, 4.38, 29.12], [-0.85, 1.42, 26.78], [-5.07, 2.88, 36.19], [-3.38, -0.05, 33.86], [-4.23, -1.52, 31.54], [-5.03, 2.92, 29.22], [-3.4, -0.04, 26.9]], "relaxed_positions_A": [[-4.9, -2.67, 8.02], [-5.33, 1.79, 7.25], [-2.08, 1.09, 7.11], [-4.35, -0.77, 7.43], [-6.88, -2.54, 7.27], [-7.57, -0.06, 7.01], [-2.8, 3.58, 7.12], [-2.24, -0.78, 7.96], [-8.66, -1.65, 7.86], [-3.27, -0.03, 9.66], [-6.12, 1.4, 9.63], [-3.45, 3.02, 9.51], [-8.6, -0.09, 9.36], [-0.88, 1.47, 9.52], [-5.87, -1.54, 9.55], [-5.06, -0.01, 10.74], [-0.01, 0.02, 10.78], [-1.67, 0.04, 11.98], [-1.74, 2.93, 11.98], [-4.21, 1.43, 11.98], [-6.76, 0.04, 11.98], [-4.28, -1.47, 11.98], [-6.76, -2.97, 11.98], [-2.54, 1.47, 13.22], [-7.62, 1.47, 13.22], [-3.41, 2.9, 14.45], [-3.35, 0.0, 14.45], [-8.49, -2.9, 14.45], [-5.95, -1.5, 14.45], [-8.43, 0.0, 14.45], [-5.95, 1.5, 14.45], [-5.08, 2.93, 15.69], [-7.62, -1.47, 15.69], [-9.3, -1.43, 16.92], [-6.82, -2.93, 16.92], [-1.67, -0.04, 16.92], [-4.21, -1.43, 16.92], [-4.28, 1.47, 16.92], [-6.76, -0.04, 16.92], [-10.17, 0.0, 18.16], [-5.08, 0.0, 18.16], [-0.87, 1.43, 19.39], [-3.35, 2.93, 19.39], [-8.49, 0.04, 19.39], [-5.95, 1.43, 19.39], [-5.89, -1.47, 19.39], [-3.41, 0.04, 19.39], [-2.55, 1.46, 20.59], [-7.61, 1.47, 20.66], [-6.91, -2.9, 21.63], [-7.04, -0.05, 21.98], [-1.87, 2.91, 21.95], [-4.19, 1.48, 21.86], [-1.61, 0.14, 21.88], [-3.99, -1.52, 21.76], [-7.8, -1.71, 23.08], [-4.86, 3.03, 23.07], [-7.72, -0.3, 24.66], [-8.41, -2.99, 24.53], [-5.8, -1.86, 23.73], [-3.48, 0.01, 24.16], [-5.89, 1.66, 24.26], [-3.45, 2.96, 24.55], [-5.43, -0.24, 24.91], [-5.08, -0.07, 36.26], [-5.93, 1.4, 33.93], [-6.77, -0.07, 31.62], [-5.05, -0.08, 29.37], [-5.93, 1.41, 27.11], [-7.62, -1.54, 36.26], [-8.47, -0.07, 33.93], [-1.69, 2.86, 31.62], [-7.68, -1.57, 29.29], [-8.48, -0.08, 26.91], [-7.62, 1.39, 36.26], [-5.93, -1.54, 33.93], [-6.77, -3.01, 31.62], [-7.63, 1.33, 29.35], [-5.91, -1.6, 27.18], [-2.54, 1.39, 36.26], [-3.39, 2.86, 33.93], [-4.23, 1.39, 31.62], [-2.53, 1.43, 29.2], [-3.41, 2.87, 26.83], [-2.54, 4.33, 36.26], [-0.85, 1.4, 33.93], [-1.69, -0.07, 31.62], [-2.56, 4.34, 29.17], [-0.86, 1.4, 26.82], [-5.08, 2.86, 36.26], [-3.39, -0.07, 33.93], [-4.23, -1.54, 31.62], [-5.04, 2.89, 29.28], [-3.41, -0.08, 26.99]], "largest_force_eV_per_A": 0.039}, "notes_on_the_results": {"known_limit": "Against measurements of liquid metals on crystals with a gap, this method's works of separation did worse than predicting no change. They are those of ideal, clean faces, and can be many times the measured ones, above all on diamond, SiC and nitrides. Our DFT code often warns that a k-mesh, which is shifted off Γ, lacks the crystal's symmetry. For 107 bulk crystals with that warning, the HSE06 gaps were within 0.1 eV of VASP's. Its effect on the slabs is untested. ", "warnings": ["InF₃'s bare levels, and so the dipole, are those of its partly filled plane, and may be far from a real surface's. So may the line-up, where the crystals hardly bond.", "Alone, the slab of InF₃ has rearranged, moving an atom of In by 2.2 Å. Its bare levels are that slab's, and the work is measured against it.", "The calculated cell of InF₃ differs in shape from its measured one by over 5%, so the fit and the strains may not be the real crystal's."]}, "run_times": ["structure search with the learned potential PET-MAD and D3 (94 atoms): 241 s on 16 vCPUs (AMD EPYC).", "r²SCAN+rVV10 potentials and edges of a bulk crystal in our DFT code (8 atoms): 10 s on 16 vCPUs (AMD EPYC).", "HSE06 band edges of a bulk crystal in our DFT code (8 atoms): 8 s on 16 vCPUs (Intel Xeon).", "r²SCAN+rVV10 relaxation of a slab in our DFT code, 3 runs (30 to 94 atoms): 42 to 330 s each on 16 vCPUs (AMD EPYC, Intel Xeon).", "r²SCAN+rVV10 single point of a slab in our DFT code, 3 runs (30 to 94 atoms): 32 to 340 s each on 16 vCPUs (AMD EPYC, Intel Xeon)."]}